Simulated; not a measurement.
{"formula": "C2H8ClNS", "space_group": "P2_1/c", "property": "spin–orbit splittings at the band edges", "method": {"name": "r²SCAN with spin–orbit coupling", "program": "dft", "known_error": "In our tests on 11 semiconductors with no atom heavier than tellurium, r²SCAN's split-off energies were typically 5% under the measured ones (in Carrier and Wei, arXiv:cond-mat/0403409), while its gaps are usually too narrow, and its spin splittings have had only one test against measurement (Sakano et al., arXiv:1205.3005)."}, "notes": ["The bands, and so the gap, were made self-consistent with spin–orbit coupling, with no atom moved.", "The crystal has an inversion, which with time reversal keeps every level twofold, so no band's spins are split.", "The remaining notes are on the crystal's structure and ground state.", "In a crystal of molecules, the gap in r²SCAN+rVV10 was typically 35 to 45% narrower than by G₀W₀ in our tests."], "values": {"r²SCAN_gap_without_the_coupling_eV": 5.16, "r²SCAN_gap_with_the_coupling_eV": 5.16, "valence_top_at": "Γ", "conduction_bottom_at": "Γ", "valence_spin_splitting_meV": 0, "valence_spin_splitting_coefficient_α_eV_Å": 0, "conduction_spin_splitting_meV": 0, "conduction_spin_splitting_coefficient_α_eV_Å": 0}, "structure": {"cell": {"a": 7.709, "b": 8.264, "c": 8.628, "beta": 102.21}, "sites": [["C", "4e", 0.1738, -0.0089, 0.2098], ["C", "4e", 0.1883, 0.5399, 0.8848], ["H", "4e", 0.0621, 0.5877, 0.9022], ["H", "4e", 0.0644, 0.0743, 0.1663], ["H", "4e", 0.1504, 0.6208, 0.6415], ["H", "4e", 0.2161, 0.0719, 0.4531], ["H", "4e", 0.3091, 0.6912, 0.3853], ["H", "4e", 0.3256, 0.0807, 0.0559], ["H", "4e", 0.3542, 0.1799, 0.2296], ["H", "4e", 0.4494, -0.0031, 0.2192], ["N", "4e", 0.3377, 0.0661, 0.1778], ["S", "4e", 0.3688, 0.6753, 0.9717], ["Cl", "4e", 0.2701, 0.0905, 0.8078]], "relaxed_in": "r²SCAN+rVV10", "starting_structure": "a measured one from the Crystallography Open Database"}, "ground_state": {"method": "r²SCAN+rVV10", "program": "dft", "energy_above_hull_meV_per_atom": 77, "magnetic_order": "none"}, "notes_on_the_results": {"notes": ["Without the coupling, the valence edge at Γ has three levels within 98 meV. With it, the second pair of levels there lies 85 meV lower than the first, and the third 98 meV lower. The closest fit to one threefold level has a split-off energy of under 1 meV. That doesn't count as a value, since unrelated levels can fit so small an energy by chance.", "Without the coupling, the conduction edge isn't a threefold level that lies clear of the other bands, so it gets no split-off energy."]}, "run_times": {"this_property": ["r²SCAN single point, 2 runs (52 atoms): 5 s (3×3×3 k-mesh) and 9 s (80 k-points) on 16 vCPUs (AMD EPYC).", "r²SCAN single point with band energies, 2 runs (52 atoms, 3×3×3 k-mesh): 13 s (bands at 52 k-points) and 17 s (bands at 25 k-points) on 16 vCPUs (AMD EPYC).", "r²SCAN+SOC single point with band energies (52 atoms, 3×3×3 k-mesh, with a search for the band edges over many further k-points): 20 s on 16 vCPUs (AMD EPYC).", "Together these used 17 vCPU-minutes."]}}